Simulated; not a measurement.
{"formula": "NpO2", "space_group": "Fm-3m", "property": "Bader charges", "method": {"name": "r²SCAN+U (U = 1 eV on Np), with Bader's analysis of the density", "program": "our DFT code", "known_error": "In our tests on over 100 crystals, our DFT code's and VASP's mean charges of an element differed by 0.01 e in the median, and by about 0.3 e at most, in perchlorates, where our DFT code's match a calculation with all the electrons."}, "notes": ["A Bader charge is not an oxidation state: in a salt it's usually smaller, and in an alloy it also counts how the atoms share the space.", "Our own script averages the atoms' charges, and gives any maximum of the density on a bond between two like atoms of a non-metal or metalloid to those atoms.", "The values leave out spin–orbit coupling.", "The remaining notes are on the crystal's structure and ground state.", "The ground state's moments on neptunium are the spins alone, without the orbital moments that spin–orbit coupling brings. The real moments on neptunium, and their order, may be quite different, or they may vanish.", "r²SCAN+U can choose the wrong magnetic order, or give one to a crystal that really has none."], "structure": {"cell": {"a": 5.439}, "sites": [["Np", "4a", 0, 0, 0], ["O", "8c", 0.25, 0.25, 0.25]], "relaxed_in": "r²SCAN+U (U = 1 eV on Np)", "starting_structure": "a measured one from the Crystallography Open Database"}, "values": {"mean_charges_e": {"Np": 2.57, "O": -1.28}, "mean_basin_volumes_Å3": {"Np": 15.6, "O": 12.3}}, "ground_state": {"method": "r²SCAN+U", "program": "our DFT code", "energy_above_hull_meV_per_atom": 0, "magnetic_order": "ferromagnetic"}, "run_times": {"this_property": ["Our DFT code, r²SCAN+U single point with Bader charges (3 atoms, 1,024 k-points, spin-polarised): 9 s on 4 vCPUs (AMD EPYC)."]}}